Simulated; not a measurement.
{"formula": "Hf6NbZn5", "space_group": "Immm", "property": "Bader charges", "method": {"name": "r²SCAN, with Bader's analysis of the density", "program": "our DFT code", "known_error": "In our tests on over 100 crystals, our DFT code's and VASP's mean charges of an element differed by 0.01 e in the median, and by about 0.3 e at most, in perchlorates, where our DFT code's match a calculation with all the electrons."}, "notes": ["Sites are numbered by element in the order of the structure's list, and are given only where an element's atoms differ by 0.05 e or more.", "A Bader charge is not an oxidation state: in a salt it's usually smaller, and in an alloy it also counts how the atoms share the space.", "Our own script averages the atoms' charges, and gives any maximum of the density on a bond between two like atoms of a non-metal or metalloid to those atoms.", "Electrons between the atoms, as in an electride, count as an atom's unless the density has a maximum there.", "The values leave out spin–orbit coupling."], "values": {"mean_charges_e": {"Hf": 1.05, "Nb": -0.84, "Zn": -1.1}, "charges_of_unlike_sites_e": {"Zn1": -1.05, "Zn2": -1.04, "Zn3": -1.17}, "mean_basin_volumes_Å3": {"Hf": 16.7, "Nb": 21.6, "Zn": 19.2}}, "structure": {"cell": {"a": 4.71, "b": 6.569, "c": 14.088}, "sites": [["Hf", "4g", 0, 0.2523, 0], ["Hf", "8l", 0, 0.25, 0.3329], ["Nb", "2b", 0, 0.5, 0.5], ["Zn", "2c", 0.5, 0.5, 0], ["Zn", "4i", 0, 0, 0.1623], ["Zn", "4j", 0.5, 0, 0.3325]], "relaxed_in": "r²SCAN", "starting_structure": "a calculated one from the Alexandria database"}, "ground_state": {"method": "r²SCAN", "program": "our DFT code", "energy_above_hull_meV_per_atom": 23, "magnetic_order": "none"}, "run_times": {"this_property": ["Our DFT code, r²SCAN single point with Bader charges (12 atoms, 432 k-points): 16 s on 16 vCPUs (Intel Xeon)."]}}